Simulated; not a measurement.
{"formula": "K2CuCl4·2H2O", "space_group": "P4_2/mnm", "property": "surface energy and band edges", "of": {"face": "(1 0 0)", "termination": "2 Cl, with 2 H at 1.07 Å beneath it as cut"}, "method": {"name": "r²SCAN on a slab, with HSE06 for the band edges that are marked so", "program": "dft", "known_error": "Magnets with a gap are untested, and on ten faces of other crystals ionisation energies were on average 0.8 eV too low in r²SCAN and 0.4 eV off in HSE06, and up to 1.7 and 1.1 too low."}, "notes": ["The slab was started in the crystal's magnetic order, and no other was tried at the face.", "The band edges are the crystal's own, and leave out the face's states in the gap.", "The moments are sizes, for each element's outermost atoms, however deep those lie. Each is within a sphere whose radius is about 0.4 of its atom's shortest bond, so a change in that bond at the face changes the value by that alone.", "The cut breaks 13.7 K–Cl (3.30 Å) and 3.4 Cu–Cl (2.91 Å) bonds per nm², for the two new faces together.", "The slab's atoms weren't shaken in DFT, so any distortion that orders the orbitals at the face may have been missed. In our tests with a U on six faces whose ions have a choice of orbitals, shaking lowered two surface energies, by 12 and 23%.", "The slab is bare and stoichiometric. A learned potential (PET-OMat) chose its cut and starting positions, from which r²SCAN relaxed it, with its middle held. A reconstruction may have been missed.", "The remaining notes are on the crystal's structure and ground state.", "r²SCAN can choose the wrong magnetic order, or give one to a crystal that really has none."], "caution": "The crystal's structure or ground state is in some doubt; see the notes after the results.", "values": {"surface_energy_J_per_m2": 0.19, "ionisation_energy_eV": 7.77, "electron_affinity_eV": 6.26, "ionisation_energy_hse06_eV": 8.69, "electron_affinity_hse06_eV": 5.3, "gap_at_face_eV": 1.24, "filled_surface_states_above_valence_top_eV": 0.27, "tensile_surface_stress_averaged_over_directions_N_per_m": 0.1, "outer_atoms_move_out_from_slab_middle_A": {"Cl": {"least": -0.24, "greatest": -0.12}}, "moment_within_spheres_of_topmost_atoms_μB": {"Cu": 0.65}, "their_moment_within_spheres_in_the_crystal_μB": {"Cu": 0.67}}, "structure": {"cell": {"a": 7.433, "c": 7.878}, "sites": [["K", "4d", 0, 0.5, 0.25], ["Cu", "2a", 0, 0, 0], ["O", "4e", 0, 0, 0.2471], ["H", "8j", 0.0757, 0.0757, 0.3201], ["Cl", "4f", 0.2164, 0.2164, 0], ["Cl", "4g", 0.2769, 0.7231, 0]], "relaxed_in": "r²SCAN", "starting_structure": "a measured one from the Crystallography Open Database", "slab": {"atoms": 78, "thickness_A": 22.3, "surface_cell": {"a": 7.43, "b": 7.88, "gamma": 90.0}}}, "ground_state": {"method": "r²SCAN", "program": "dft", "energy_above_hull_meV_per_atom": 3, "magnetic_order": "ferromagnetic"}, "notes_on_the_results": {"notes": ["The remaining notes are on the crystal's structure and ground state.", "Without a U, the gap in r²SCAN of a compound with moments on an open d shell can be several times too narrow."]}, "run_times": {"this_property": ["The learned potential PET-OMat, first guess at the structure, which DFT may not use (26 atoms): 9 s on 4 vCPUs (Intel Xeon).", "The learned potential PET-OMat, screening and relaxations of candidate slabs, 4 runs: from 2.8 min (at most 96 atoms, 1 face) to 15 min (at most 200 atoms, 7 faces) on 16 vCPUs (AMD EPYC), summing to 28 min.", "r²SCAN relaxation in a fixed cell, 6 runs (spin-polarised, cell with vacuum): from 43 s (78 atoms, 9 k-points, 5 steps) to 2.3 min (78 atoms, 6 k-points, 5 steps) on 16 vCPUs, summing to 8.8 min.", "r²SCAN single point, 9 runs (spin-polarised, cell with vacuum): from 27 s (52 atoms, 4 k-points) to 99 s (78 atoms, 9 k-points) on 16 vCPUs (Intel Xeon), summing to 9.5 min.", "r²SCAN single point, 3 runs (26 atoms, spin-polarised): from 36 s (36 k-points) to 44 s (30 k-points) on 4 vCPUs (Intel Xeon), summing to 1.9 min.", "r²SCAN single point with band energies, 3 runs (78 atoms, spin-polarised, cell with vacuum): from 2.7 min (6 k-points, bands at 14 k-points) to 3.6 min (9 k-points, bands at 16 k-points) on 16 vCPUs (Intel Xeon), summing to 9.2 min.", "r²SCAN single point with band energies (26 atoms, 3×3×3 k-mesh, bands at 1 k-point, spin-polarised): 32 s on 4 vCPUs (Intel Xeon).", "HSE06 single point with band energies (26 atoms, 3×3×3 k-mesh, bands at 3 k-points, spin-polarised): 77 s on 16 vCPUs (Intel Xeon).", "HSE06 single point, 3 runs (52 atoms, 4 k-points, spin-polarised, cell with vacuum): 73 s to 5.2 min each on 16 vCPUs, summing to 11 min.", "Together these used 18 vCPU-hours.", "These runs were for 3 cuts of its faces together."]}}